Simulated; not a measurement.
{"formula": "KCN4HO5", "space_group": "Cc", "property": "band gap under pressure", "method": {"name": "r²SCAN, from cells of slightly less and more volume with the shape and atoms relaxed, at 0 K", "program": "dft", "known_error": "In our tests of r²SCAN on nine mostly stiff crystals without moments, the gap's dE/d ln V was on average 1.0 eV from the measured one and its dE/dP 7 meV per GPa, though a soft crystal's error per GPa can be many times that."}, "notes": ["The remaining notes are on the crystal's structure and ground state.", "The gap in r²SCAN is typically 20 to 30% too narrow, by our tests."], "caution": "Some of these results are doubtful; see the notes after them.", "values": {"gap_slope_with_pressure_meV_per_GPa": -36.1, "gap_slope_with_log_volume_eV": 0.58, "least_direct_gap_slope_with_log_volume_eV": 0.68, "hydrostatic_bulk_modulus_GPa": 16.1}, "structure": {"cell": {"a": 13.705, "b": 6.079, "c": 9.64, "beta": 133.41}, "sites": [["K", "4a", 0, 0.0496, 0], ["C", "4a", 0.2174, 0.2149, 0.9325], ["N", "4a", 0.1828, 0.4701, 0.2699], ["N", "4a", 0.2685, 0.3968, 0.919], ["N", "4a", 0.3263, 0.1106, 0.6434], ["N", "4a", 0.3312, 0.0913, 0.0862], ["H", "4a", 0.4238, 0.124, 0.136], ["O", "4a", 0.0635, 0.4861, 0.6292], ["O", "4a", 0.1021, 0.1576, 0.843], ["O", "4a", 0.2231, 0.1712, 0.599], ["O", "4a", 0.2334, 0.2933, 0.278], ["O", "4a", 0.4315, 0.2152, 0.7423]], "relaxed_in": "r²SCAN", "starting_structure": "a calculated one from the Materials Cloud three-dimensional crystals database, as copied in the data set Massive Atomic Diversity"}, "ground_state": {"method": "r²SCAN", "program": "dft", "energy_above_hull_meV_per_atom": 408, "band_gap_eV": 3.34, "magnetic_order": "none"}, "notes_on_the_results": {"notes": ["With 2% less and more volume (steps of 0.02 in ln V), and the shape and atoms relaxed, the pressure changes by +0.34 and −0.30 GPa, which is a bulk modulus of 16.1 GPa. Each 1% of volume changes a by 0.32%, b by −0.24% and c by 0.90%, and the angles too.", "The r²SCAN gap changes by −11 meV when squeezed and by +12 meV when stretched, so dE/d ln V is 0.58 eV and dE/dP is −36.1 meV per GPa.", "The least direct gap changes by −13 meV when squeezed and by +14 meV when stretched, so its dE/d ln V is 0.68 eV and its dE/dP is −42.2 meV per GPa.", "A slope of under 1 eV in the volume is within the method's error, so even its sign is unsure."]}, "run_times": {"this_property": ["r²SCAN relaxation in a fixed cell, 7 runs (24 atoms, 144 k-points): from 22 s (6 steps) to 54 s (10 steps) on 16 vCPUs, summing to 3.9 min.", "r²SCAN single point with band energies, 3 runs (24 atoms, 36 k-points): from 7 s (bands at 45 k-points) to 10 s (bands at 53 k-points) on 16 vCPUs (AMD EPYC), summing to 24 s.", "Together these used 69 vCPU-minutes."]}}